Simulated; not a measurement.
{"step": "SiCl4* → SiCl3* + Cl*", "covered_by": "Cl*, 9 in the cell, or 5.7 a nm²", "face": "PtSi(011)", "about": "Part of a network of reactions for the thermal atomic layer deposition of PtSi on itself. The slab was cut from the crystal at rev-vdW-DF2's lattice (a = 5.657, b = 3.626, c = 5.967 Å), and is 8.2 Å thick, with its lowest 50% of atoms held and Si outermost. In rev-vdW-DF2 it had the lowest surface energy of 37 endings of 9 low-index faces that aren't polar, each in its smallest cell, at chemical potentials midway between those of the film's equilibria with its two neighbouring solids. In rev-vdW-DF2's tests of this slab with Cl, CO and an adatom, a finer k-mesh than the energies' moved an energy of adsorption by up to 0.02 eV (1.4%), and more held layers by 0.11 eV (9.7%), where the percentages are of those energies' mean size.", "method": "Plane-wave PAW DFT in our DFT code. rev-vdW-DF2 made the structures and vibrations, from starts that learned potentials proposed, and r²SCAN+rVV10, optB88-vdW and RPBE are single points on those structures. optB88-vdW is close kin to rev-vdW-DF2, so their agreement shows little. RPBE has no dispersion, so it binds large fragments too weakly, to the slab and to each other. A star marks what is adsorbed. Energies are electronic, with no zero-point energy unless they say so. PET-MAD ran with D3 dispersion. The slab is Pt48Si48, with its lowest 48 atoms held, in a cell of 1.58 nm² by 27.5 Å, with a dipole correction. Its k-mesh is 2×2 shifted for structures and 2×2 shifted for energies, which are extrapolated from a Gaussian smearing of 0.2 eV. Each energy had a search for lower electronic states. rev-vdW-DF2's also tested for a magnet, and the other methods have spin only where it found one. In a bond or a structure the slab's atoms are marked (s) and the layer's (l), and z is from the slab's highest atom under the layer alone. Atoms count as bonded within 1.22 times the sum of their covalent radii plus 0.1 Å, and hollows of different stacking aren't told apart. Wavenumbers are with the slab held still, so by the reduced mass the stretch of a bond to one of its atoms is too low, by up to about half where that atom is much the lighter. The layer is held still too, so the stretch of a heavy atom's bond to one of its light atoms can be several times too low. The layer's copies are spectators, and whatever the equation names is added to them. Every structure has that same count, which stay whole on the slab but are arranged anew, and its energy is taken against the layer alone, as its own search arranged it, which needn't be the lowest way. What is added can squeeze the spectators into the rest of a small cell, which can cost more than on a wide face at this coverage. Only a metal atom that is added, bare or in a complex, may bond to spectators, and not if one of its ligands is their like. Any other bond to one counts as another species, and so as another step. Whether such a layer would form, or last at a process's temperature, isn't tested here. Each reactant and product is at its lowest found, in a cell of its own with the whole layer. But SiCl4* was sought by landing the free molecule, so a lower form may lie behind a barrier. A path may pass through such a form, and the values still count from the given one.", "the_layer_alone_in_rev-vdW-DF2": {"copies_by_their_bonds": {"Cl to 1 Si": 8, "Cl to 1 Pt and 1 Si": 1}}, "search": "The learned potential PET-MAD began 18 scans and 40 guesses with the bonds half made, tried tops in 80 further arrangements of the spectators, and refined the lowest. DFT tried 3 of its lowest paths, and a lower one may exist. Moves between sites, of the spectators too, are taken to be faster than the step.", "known_errors": ["Against 15 barriers of small molecules on Ru, Rh, Ir and NiAl, derived from measurements (three are those of functionals that match molecular beams, one of them RPBE), the mean absolute error was 0.41 eV (46% of the mean size) in rev-vdW-DF2, 0.50 (55%) in r²SCAN+rVV10, 0.35 (39%) in optB88-vdW and 0.16 (18%) in RPBE. On average rev-vdW-DF2 put the 7 from the gas 0.56 eV (77%) too low, the 5 splittings on the surface 0.29 eV (31%) too low and the 3 recombinations 0.28 eV (22%) too high. In rev-vdW-DF2, 29 differences between them of over 0.2 eV (0.87 on average) were 58% off, and 86% had the right sign. So rev-vdW-DF2 missed our pass mark (0.2 eV and 25%, with differences under 50% off and 85% right in sign). RPBE met it. Trends between faces are barely tested. No measured case had a halogen, a precursor or a large ligand, or was on Mo or a silicide.", "That check is of clean faces. Among spectators only two values were checked, water's binding among O on Ru and CO's barrier to burning among O on Rh (with 0.44 of a layer, against the measured 0.5), and the mean absolute error was 0.18 eV (20% of the mean size) in rev-vdW-DF2, 0.33 (37%) in r²SCAN+rVV10, 0.18 (21%) in optB88-vdW and 0.27 (30%) in RPBE. These are too few for a pass.", "A lower arrangement may exist. A fragment that is no step's reactant has seldom had such a start.", "Of 161 random states and tops on covered faces, a search twice as long from another seed found one lower by over 0.1 eV for 29 (18%), by 1.12 eV at most, and only a higher one for 25. It found one for 1 of the 2 that had none.", "In 14 random cases with no spin in the narrower cells, VASP's r²SCAN+rVV10 gave the saddles' heights over their two ends within 0.008 eV of this program's on average (1.0% of their mean size), and 0.04 eV at worst."], "outcome": "The top is a saddle that was converged on DFT's forces, with a negative curvature along its mode. DFT relaxations from its two sides gave the structures before and after it. Those could stop at 0.05 eV/Å, so either may be a shelf and no true minimum.", "top_above_the_reactants_eV": {"covered": {"rev-vdW-DF2": 2.1, "r²SCAN+rVV10": 2.27, "optB88-vdW": 2.11, "RPBE": 3.46, "range": "1.36 eV, 55% of their mean size (0.17 eV without RPBE)"}, "clean": {"rev-vdW-DF2": 0.52, "r²SCAN+rVV10": 0.56, "optB88-vdW": 0.54, "RPBE": 0.79}}, "top_above_the_free_molecule_eV": {"covered": {"rev-vdW-DF2": 1.83, "r²SCAN+rVV10": 1.95, "optB88-vdW": 1.72, "RPBE": 3.63, "range": "1.91 eV, 84% of their mean size (0.23 eV without RPBE)", "signs": "agree"}, "clean": {"rev-vdW-DF2": 0.13, "r²SCAN+rVV10": 0.12, "optB88-vdW": 0.04, "RPBE": 1.03}}, "rise_of_the_top_from_the_clean_face_eV": {"rev-vdW-DF2": 1.69, "r²SCAN+rVV10": 1.84, "optB88-vdW": 1.68, "RPBE": 2.6, "range": "0.92 eV, 47% of their mean size (0.16 eV without RPBE)", "signs": "agree"}, "rates": {"about": "By transition-state theory, at kT/h over the highest in free energy of the top and the two sides, with no tunnelling, diffusion or count of equivalent paths. Where two fragments meet, a constant is per site, and is to be multiplied by both coverages. The adsorbate's atoms vibrate harmonically on a rigid slab, with imaginary modes and those under 50 cm⁻¹ raised to that, which understates the entropy of what is loosely bound. They leave out the layer's own vibrations and the entropy of its arrangements. The products apart have no energy here, so no rise to them is counted.", "°C": [200, 300, 400], "forward": {"rev-vdW-DF2_zero_point_change_to_the_top_eV": -0.02, "rev-vdW-DF2_prefactor_over_the_top_at_300_°C_per_s": "6.0e+11", "log10_rate_constant_per_s": {"rev-vdW-DF2": [-10.4, -6.5, -3.8], "r²SCAN+rVV10": [-12.2, -8.0, -5.0], "optB88-vdW": [-10.5, -6.6, -3.9], "RPBE": [-24.9, -18.5, -13.9], "range": [14.5, 12.0, 10.1], "range_without_RPBE": [1.8, 1.5, 1.2]}}, "from_the_gas": {"about": "Of an ideal gas that is trapped at every collision, and then either leaves or takes this step, on 15 sites a nm². It assumes a free way to where the path begins, which may be a ready hole in the layer, so the real chance may be orders of magnitude lower.", "collisions_per_site_and_s_at_10_Pa": [6200.0, 5600.0, 5200.0], "log10_chance_per_collision_if_the_way_in_is_free": {"rev-vdW-DF2": [-23.8, -20.2, -17.6], "r²SCAN+rVV10": [-25.1, -21.3, -18.6], "optB88-vdW": [-22.6, -19.2, -16.8], "RPBE": [-43.0, -36.0, -31.1], "range": [20.4, 16.8, 14.3], "range_without_RPBE": [2.5, 2.1, 1.8]}}}, "in_rev-vdW-DF2": {"apart": {"SiCl4*": "it lies clear of the slab"}, "along_the_path": {"before": {"eV_against_the_top_on_the_structures_mesh": -0.87, "parting_Si2–Cl5_Å": 2.04, "bonded": "it lies clear of the slab"}, "top": {"eV_against_the_top_on_the_structures_mesh": 0.0, "parting_Si2–Cl5_Å": 2.21, "bonded": "Si to 1 Si; Cl to 1 Pt"}, "after": {"eV_against_the_top_on_the_structures_mesh": -0.18, "parting_Si2–Cl5_Å": 3.17, "bonded": "Si to 1 Si; Cl to 2 Pt"}}, "at_the_top": {"bonds_to_the_slab_Å": {"Si2–Si(s)": [2.5], "Cl5–Pt(s)": [2.8]}, "own_bonds_Å": {"Cl1–Si2": 2.1, "Si2–Cl3": 2.13, "Si2–Cl4": 2.09, "Si2–Cl5": 2.21}, "bader_charge_e": -0.27, "bader_charges_e": {"Cl1": -0.71, "Si2": 2.43, "Cl3": -0.69, "Cl4": -0.71, "Cl5": -0.6}, "work_function_eV": {"the_layer_alone": 5.52, "with_it": 5.95}, "wavenumbers_cm-1": "14 36 56 65 80 90 127 147 207 216 228 295 431 465 508", "to_the_nearest_spectators_Å": ["Cl5–Cl(l) 3.11", "Cl5–Cl(l) 3.45", "Cl4–Cl(l) 3.49"], "structure_Å": "Cl1 0.00 0.00 4.17; Si2 0.55 0.33 2.16; Cl3 2.46 -0.60 2.35; Cl4 0.49 2.41 2.14; Cl5 -1.39 -0.51 1.49; Si(s) 1.07 0.19 -0.28; Pt(s) -0.96 -1.03 -1.22; Cl(l) -4.34 -1.48 1.36; Cl(l) 0.28 -3.53 1.56; Cl(l) -0.99 5.53 1.61"}}, "notes": ["In RPBE the reactant lies above the free molecule at this structure, so barriers and rates from that state mean little there."], "doubts": ["Some of these results are doubtful; see the notes after them."], "notes_on_the_results": {"doubts": ["SiCl4*, with the layer, moves an atom of the slab by about 0.76 Å, so it doesn't simply lie on the face as that was cut.", "On a rigid slab the saddle has no imaginary mode, so its lowest one is left out of the rates."]}, "run_times": ["a search for a fragment's layers with the learned potential PET-MAD (120 atoms): 2,849 s on 16 vCPUs (AMD EPYC).", "anneals by molecular dynamics, and relaxations with a learned potential, and not DFT (105 atoms): 107 s on one shared H100.", "relaxations with a learned potential, and not DFT (105 atoms): 1 s on one shared H100.", "rev-vdW-DF2 relaxation of a slab in our DFT code, 3 runs (105 atoms): 108 to 268 s each on 16 vCPUs (AMD EPYC, Intel Xeon).", "rev-vdW-DF2 single point on a slab in our DFT code, with a search for lower electronic states, 4 runs (105 to 110 atoms): 89 to 773 s each on 16 vCPUs (AMD EPYC, Intel Xeon).", "a search for a fragment's poses with the learned potential PET-MAD (101 atoms): 627 s on 16 vCPUs (Intel Xeon).", "a search for a step's saddles with the learned potential PET-MAD, 2 runs (101 to 110 atoms): 2,055 to 2,610 s each on 16 vCPUs (AMD EPYC).", "a search for a fragment's poses among spectators with the learned potential PET-MAD (110 atoms): 501 s on 16 vCPUs (AMD EPYC).", "rev-vdW-DF2 search for a saddle and its ends in our DFT code, with the learned potential PET-MAD choosing the steps (110 atoms): 1,501 s on 16 vCPUs (AMD EPYC).", "r²SCAN+rVV10 single point on a slab in our DFT code, with a search for lower electronic states, 2 runs (105 to 110 atoms): 147 to 397 s each on 16 vCPUs (AMD EPYC, Intel Xeon).", "optB88-vdW single point on a slab in our DFT code, with a search for lower electronic states, 2 runs (105 to 110 atoms): 31 to 67 s each on 16 vCPUs (AMD EPYC, Intel Xeon).", "RPBE single point on a slab in our DFT code, with a search for lower electronic states, 2 runs (105 to 110 atoms): 33 to 85 s each on 16 vCPUs (AMD EPYC, Intel Xeon).", "rev-vdW-DF2 force constants of an adsorbate by finite differences in our DFT code (110 atoms): 1,034 s on 16 vCPUs (AMD EPYC)."]}